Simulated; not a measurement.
{"formula": "V2FeIr9", "space_group": "P4/mmm", "property": "plasma frequency and Fermi velocity", "method": {"name": "r²SCAN", "program": "The DFT code and BoltzTraP2 26.3.1", "known_error": "In our tests on 28 metals, its plasma frequencies missed the measured ones by 13% in the median and were mostly too high, most of all in the magnets Fe and FeSn, at 1.7 and 2.6 times the measured."}, "notes": ["BoltzTraP2 interpolated the bands from 14178 irreducible k-points. The sums over the Fermi surface are at 300 K, without spin–orbit coupling, averaged over magnetic domains. The plasma frequency is Drude's, unscreened. All electrons are taken to have one mean free path λ, which isn't calculated. Correlations that make electrons heavier are left out.", "These are the figures of the magnetic order that is given, and can change much with that order.", "The remaining notes are on the crystal's structure and ground state.", "r²SCAN puts the magnetic metals Cr, Fe and Co too low in energy beside many of their compounds, so one that has been made can seem unstable, most of all where that element is among its competing phases.", "r²SCAN can give a metal moments that are too large, or that the real one lacks, and can choose the wrong order."], "caution": "Some of these results are doubtful; see the notes after them.", "values": {"plasma_frequency_eV": 3.84, "rms_fermi_velocity_1e5_m_per_s": 3.47, "resistivity_times_mean_free_path_1e-16_ohm_m2": 13.8, "lowest_plasma_frequency_eV": 3.56, "highest_plasma_frequency_eV": 3.97, "resistivity_times_mean_free_path_along_best_axis_1e-16_ohm_m2": 12.4, "resistivity_times_mean_free_path_along_worst_axis_1e-16_ohm_m2": 17.8}, "structure": {"cell": {"a": 3.807, "c": 11.447}, "sites": [["V", "2g", 0, 0, 0.3298], ["Fe", "1a", 0, 0, 0], ["Ir", "1c", 0.5, 0.5, 0], ["Ir", "2e", 0, 0.5, 0.5], ["Ir", "2h", 0.5, 0.5, 0.3346], ["Ir", "4i", 0, 0.5, 0.1702]], "relaxed_in": "r²SCAN", "starting_structure": "a calculated one from the Alexandria database"}, "ground_state": {"method": "r²SCAN", "program": "dft", "energy_above_hull_meV_per_atom": 8, "magnetic_order": "antiferromagnetic"}, "notes_on_the_results": {"notes": ["The plasma frequency is 3.97 eV in the ab plane and 3.56 along c, with a root mean square of 3.84. On their own k-mesh, these sums have 0.65 states per eV and atom at the Fermi level.", "The resistivity times λ is 12.4 × 10⁻¹⁶ Ω m² in the ab plane and 17.8 along c, with a harmonic mean of 13.8.", "These figures aren't quite converged: between the two densest k-meshes that were used, the lowest, the middle and the highest plasma frequency differ by 0.13, 0.13 and 0.11 eV, and their root mean square by 3%."]}, "run_times": {"this_property": ["r²SCAN single point with band energies, 99 runs (24 atoms, 400 k-points, spin-polarised): from 71 s (bands at 55 k-points) to 3.3 min (bands at 264 k-points) on 16 vCPUs (AMD EPYC), summing to 4.1 h.", "BoltzTraP2, band interpolation and Boltzmann transport, 5 runs (24 atoms): from 4 s (34 bands, 55 irreducible k-points) to 28 s (36 bands, 1,921 irreducible k-points) on 4 vCPUs (Intel Xeon), summing to 54 s.", "BoltzTraP2, band interpolation and Boltzmann transport, 2 runs (24 atoms, 36 bands): 2.8 min (5,016 irreducible k-points) and 14 min (14,178 irreducible k-points) on 32 vCPUs.", "Together these used 75 vCPU-hours."]}}